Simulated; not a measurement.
{"formula": "Ti2AlC", "space_group": "P6_3/mmc", "property": "the elastic constants, and the bulk, shear and Young's moduli", "method": {"name": "small strains, starting from the crystal as relaxed in SCAN", "program": "VASP 6.6.1", "run_in": "SCAN", "as_run": ["VASP strained the relaxed crystal, in SCAN."], "in_general": "The cell is strained slightly along each independent direction, its atoms are relaxed, and the elastic constants are read from the stresses, in the ground state's own method and magnetic order. The moduli are Hill's means for a dense polycrystal at 0 K. They say how a perfect crystal gives at first, and nothing of when it yields or breaks. Our DFT code, VASP or ABINIT gives the forces and stresses, and our own scripts fit the constants to them. Outside our DFT code they also relax the atoms, and they correct VASP's stress for its cutoff."}, "notes": ["VASP strained the relaxed crystal, in SCAN."], "values": {"bulk_modulus_in_GPa": 147, "shear_modulus_in_GPa": 124, "Young's_modulus_in_GPa": 290}, "structure": {"cell": {"a": 3.053, "c": 13.663}, "sites": [["Ti", "4f", "1/3", "2/3", 0.5836], ["Al", "2c", "1/3", "2/3", 0.25], ["C", "2a", 0, 0, 0]], "relaxed_in": "SCAN", "starting_structure": "a calculated one from the Materials Project"}, "notes_on_the_results": {"notes": ["Elastic constants in GPa (atoms relaxed under strains of about 2%, x along a and y in the plane of a and b): C₁₁ = 329, C₁₂ = 65.9, C₁₃ = 61.5, C₃₃ = 289, C₄₄ = 118.", "A polycrystal, by Hill's mean: bulk modulus 147 GPa, shear modulus 124 GPa, Young's modulus 290 GPa, Poisson's ratio 0.17."]}, "run_times": {"this_calculation": ["The learned potential PET-OMat, finite-difference Hessian to precondition DFT's relaxation, 4 runs (8 atoms): 9 to 13 s each on 4 vCPUs (Intel Xeon), summing to 41 s.", "VASP, SCAN relaxation in a fixed cell for the elastic constants, 2 runs (8 atoms, 2,420 k-points): 4.5 min (3 steps) and 7.3 min (4 steps) on 16 vCPUs (Intel Xeon).", "VASP, SCAN relaxation in a fixed cell for the elastic constants, 2 runs (8 atoms, 2,420 k-points, 4 steps): 16 to 29 min each on 32 vCPUs (AMD EPYC).", "Together these used 27 vCPU-hours."]}}